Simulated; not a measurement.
{"material": "amorphous Si₆₄Al₃₆ oxide", "family": "silicate glasses and oxynitrides", "design": {"base": "Al", "second": "Si", "second_percent": 64, "third": null, "third_percent": 0, "fourth": null, "fourth_percent": 0, "nitrogen": 0}, "nominal_atomic_percent": {"Al": 12.77, "O": 64.54, "Si": 22.7}, "method": "One cell of this glass, which learned potentials quenched from the melt and DFT then relaxed. One cell's values scatter about the glass's. Springs kept the hot anions from pairing. So fast a quench leaves more disorder than a real glass has, and the composition may really crystallise or unmix. VASP then calculated the cells in r²SCAN+rVV10 at one k-point, without spin. A cell counts as relaxed if no force is over 0.15 eV/Å. A learned potential proposes how the ions follow a strain or a field, and directions in which it slides are pinned. That can leave one cell's modulus a fifth too high. The moduli are Voigt's averages, an upper bound. Neighbours are counted within 1.32 times the cation's usual distance to its three nearest anions, and their means are over the cations. The mean bond length averages each kind of bond's median. The formation energy is from the elements' crystals and molecules, whose runs had their own cutoff and k-meshes, with no correction. The electrons' responses are plain r²SCAN's. The spectrum is of independent electrons on a finer mesh, with the empty bands raised by HSE06's shift. Tauc's line is fitted where α is 30,000 to 200,000 per cm, and no gap is given where it ends well below the cells' lowest transitions. The index is at 633 nm, from ε∞ in a finite field, with that spectrum's dispersion.", "check_against_measurements": {"summary": "Against measurements on dense films and bulk glasses of oxides and oxynitrides, this method's mean error, and its root-mean-square error in a change, were: density 1% low and 5% (45 cases); Young's modulus 18% low and 21% (29 cases); index 1% high and 3% (34 cases); dielectric constant κ 3% low and 37% (76 cases); Tauc gap 13% low and 23% (31 cases, and 1 with no value). Over amorphous materials of all sorts, they were 1% high and 2% for 50 bond lengths, and 1% high and 13% for 53 coordination numbers. No formation energy or thermal conductivity was compared.", "properties": {"density": {"bar": "met", "least_change_taken_as_resolved": "12%"}, "Young's modulus": {"bar": "missed, with an error in a change of 21% (23% among films), against a bar of 11% and 64% for predicting no change", "least_change_taken_as_resolved": "26%"}, "refractive index": {"bar": "missed, with an error in a change of 4.1% among films, against a bar of 3.5% and 19% for predicting no change", "least_change_taken_as_resolved": "7%"}, "dielectric constant κ": {"bar": "missed, with an error in a change of 37% (45% among films), against a bar of 15% and 90% for predicting no change", "least_change_taken_as_resolved": "57%"}, "Tauc gap": {"bar": "missed, with an error in a change of 23%, against a bar of 9% and 39% for predicting no change", "least_change_taken_as_resolved": "26%"}, "mean bond length": {"bar": "missed, with an error in a change of 2.7% among films, against a bar of 2% and 22% for predicting no change", "least_change_taken_as_resolved": "4%"}, "mean coordination number": {"bar": "missed, with an error in a change of 13% (15% among films), against a bar of 10% and 69% for predicting no change", "least_change_taken_as_resolved": "17%"}}}, "atoms_in_the_cell": {"Al": 12, "O": 62, "Si": 22}, "density_g_per_cm3": 2.387, "youngs_modulus_gpa": 86.087, "mean_coordination": 4.118, "mean_bond_length_angstrom": 1.681, "formation_energy_ev_per_atom": -3.023, "static_dielectric_constant": 4.739, "refractive_index": 1.507, "tauc_gap_ev": 6.711, "bulk_modulus_gpa": 54.51, "shear_modulus_gpa": 34.802, "electronic_dielectric_constant": 2.245, "hse06_gap_between_levels_at_gamma_ev": 5.995, "failures": [], "structure_from_the_learned_potential": {"cubic_cell_side_angstrom": 11.069, "positions_angstrom": {"Al": [[4.631, 5.51, 8.037], [5.536, 9.89, 5.282], [3.817, 7.955, 3.885], [2.83, 7.88, 6.832], [0.296, 1.514, 8.965], [10.889, 10.534, 3.376], [8.244, 5.992, 7.159], [3.15, 10.217, 9.432], [5.435, 6.498, 5.596], [6.242, 3.868, 3.607], [3.185, 2.908, 8.061], [4.843, 3.146, 5.82]], "O": [[6.385, 8.519, 9.321], [8.826, 6.739, 3.459], [3.432, 8.265, 2.267], [0.326, 5.107, 8.572], [9.956, 7.976, 9.822], [1.588, 2.822, 8.939], [8.046, 8.65, 0.384], [4.446, 3.749, 4.11], [8.186, 4.057, 3.455], [6.484, 5.61, 4.284], [10.754, 1.407, 7.299], [4.014, 10.651, 4.843], [2.574, 9.189, 8.027], [6.193, 10.428, 0.112], [6.819, 1.052, 9.301], [0.057, 5.21, 5.876], [8.311, 0.881, 0.443], [1.415, 7.016, 7.177], [3.03, 5.018, 2.151], [9.863, 6.935, 7.442], [5.89, 9.602, 6.975], [10.22, 8.957, 3.194], [10.61, 1.576, 10.521], [10.277, 0.008, 4.955], [8.613, 5.278, 5.687], [10.556, 0.207, 1.818], [6.731, 11.045, 4.798], [3.319, 2.625, 6.416], [8.38, 1.373, 6.351], [4.342, 0.176, 8.815], [3.932, 6.249, 4.352], [5.264, 4.764, 6.537], [8.117, 6.21, 10.704], [1.492, 0.086, 8.952], [10.098, 7.133, 1.25], [1.575, 10.509, 3.622], [2.66, 8.567, 5.173], [5.798, 1.472, 6.881], [0.424, 6.744, 3.642], [4.273, 6.975, 7.051], [6.414, 2.639, 4.907], [1.753, 4.724, 10.857], [1.679, 10.776, 6.235], [9.633, 2.559, 1.881], [10.688, 4.443, 3.282], [1.962, 4.588, 4.428], [5.762, 5.792, 9.294], [5.972, 4.001, 1.959], [4.715, 2.694, 8.828], [6.906, 7.149, 6.908], [5.749, 1.83, 0.515], [8.107, 4.94, 8.468], [3.352, 6.674, 0.136], [10.966, 9.376, 7.762], [9.99, 2.488, 4.716], [5.373, 8.202, 4.712], [8.403, 9.033, 7.846], [5.476, 8.023, 0.661], [3.285, 9.285, 10.839], [4.262, 4.081, 0.056], [6.923, 3.88, 10.6], [3.018, 4.742, 8.47]], "Si": [[9.844, 1.262, 0.866], [2.464, 10.261, 4.893], [3.352, 4.868, 3.71], [9.071, 7.447, 0.045], [9.803, 8.414, 8.288], [6.833, 0.814, 10.922], [5.707, 3.451, 0.504], [1.277, 10.179, 7.644], [9.651, 3.224, 3.328], [3.154, 5.137, 0.557], [5.444, 1.293, 8.489], [3.851, 8.118, 0.727], [0.213, 6.023, 7.23], [6.94, 1.267, 5.691], [8.119, 5.547, 4.221], [6.816, 8.607, 7.767], [10.195, 7.438, 2.868], [1.603, 4.455, 9.294], [6.541, 8.891, 10.905], [0.517, 5.27, 4.316], [9.938, 1.272, 5.86], [7.203, 5.222, 9.762]]}}, "structure_relaxed_by_dft": {"cubic_cell_side_angstrom": 11.038, "positions_angstrom": {"Al": [[4.625, 5.505, 8.033], [5.539, 9.866, 5.253], [3.796, 7.923, 3.885], [2.828, 7.872, 6.819], [0.297, 1.524, 8.946], [10.872, 10.518, 3.367], [8.222, 5.963, 7.126], [3.124, 10.192, 9.413], [5.416, 6.481, 5.593], [6.22, 3.866, 3.592], [3.164, 2.917, 8.036], [4.848, 3.131, 5.826]], "O": [[6.35, 8.468, 9.296], [8.789, 6.742, 3.41], [3.407, 8.223, 2.269], [0.316, 5.122, 8.573], [9.963, 7.947, 9.785], [1.574, 2.828, 8.911], [8.035, 8.599, 0.373], [4.443, 3.735, 4.117], [8.141, 4.064, 3.426], [6.448, 5.612, 4.267], [10.736, 1.406, 7.283], [4.026, 10.647, 4.826], [2.557, 9.171, 8.011], [6.167, 10.376, 0.105], [6.797, 1.037, 9.259], [0.051, 5.151, 5.884], [8.279, 0.855, 0.434], [1.413, 6.998, 7.131], [3.036, 5.008, 2.159], [9.831, 6.92, 7.407], [5.889, 9.596, 6.947], [10.213, 8.94, 3.186], [10.565, 1.599, 10.488], [10.255, 0.008, 4.946], [8.599, 5.287, 5.641], [10.536, 0.232, 1.819], [6.734, 11.021, 4.761], [3.304, 2.631, 6.393], [8.356, 1.351, 6.368], [4.319, 0.163, 8.775], [3.892, 6.227, 4.382], [5.258, 4.755, 6.536], [8.141, 6.159, 10.664], [1.484, 0.099, 8.945], [10.115, 7.104, 1.24], [1.582, 10.517, 3.609], [2.658, 8.569, 5.165], [5.77, 1.485, 6.844], [0.42, 6.718, 3.665], [4.271, 6.969, 7.052], [6.421, 2.643, 4.888], [1.728, 4.692, 10.857], [1.704, 10.788, 6.225], [9.562, 2.564, 1.861], [10.646, 4.428, 3.271], [1.943, 4.534, 4.418], [5.773, 5.762, 9.277], [5.942, 3.988, 1.946], [4.693, 2.687, 8.8], [6.889, 7.125, 6.89], [5.714, 1.807, 0.502], [8.109, 4.893, 8.425], [3.333, 6.645, 0.119], [10.93, 9.373, 7.723], [9.914, 2.482, 4.702], [5.354, 8.177, 4.702], [8.376, 9.017, 7.844], [5.462, 7.971, 0.679], [3.274, 9.255, 10.814], [4.243, 4.059, 0.041], [6.922, 3.838, 10.57], [3.01, 4.747, 8.466]], "Si": [[9.801, 1.267, 0.86], [2.474, 10.266, 4.877], [3.337, 4.841, 3.72], [9.08, 7.409, 0.037], [9.783, 8.394, 8.255], [6.801, 0.793, 10.882], [5.686, 3.429, 0.493], [1.272, 10.177, 7.619], [9.594, 3.222, 3.309], [3.141, 5.112, 0.563], [5.418, 1.283, 8.454], [3.834, 8.081, 0.729], [0.211, 6.009, 7.211], [6.931, 1.269, 5.667], [8.083, 5.559, 4.183], [6.793, 8.583, 7.748], [10.184, 7.421, 2.857], [1.59, 4.455, 9.287], [6.523, 8.838, 10.881], [0.505, 5.234, 4.322], [9.907, 1.268, 5.852], [7.214, 5.178, 9.73]]}}, "run_times": ["melt and quench on the learned potential PET-MAD-S 1.6 (with VASP's single points, to correct its pressure), 4 runs (96 to 104 atoms): 6,552 to 7,646 s each on 4 vCPUs (AMD EPYC).", "r²SCAN+rVV10 relaxation in VASP, 6 runs (96 to 104 atoms): 175 to 389 s each on 16 vCPUs (AMD EPYC, Intel Xeon).", "r²SCAN response to a field in VASP, 4 runs (96 to 104 atoms): 804 to 1,397 s each on 16 vCPUs (AMD EPYC, Intel Xeon).", "r²SCAN response to a field in VASP (again, by damped steps, as the Born charges had missed their sum rule), 3 runs (96 to 104 atoms): 1,145 to 2,626 s each on 16 vCPUs (AMD EPYC).", "r²SCAN+rVV10 force constants in VASP, 4 runs (96 to 104 atoms): 423 to 732 s each on 16 vCPUs (AMD EPYC, Intel Xeon).", "r²SCAN+rVV10 elastic constants in VASP, 6 runs (96 to 104 atoms): 600 to 1,135 s each on 16 vCPUs (AMD EPYC, Intel Xeon).", "HSE06 levels in VASP, 4 runs (96 to 104 atoms): 95 to 136 s each on 16 vCPUs (AMD EPYC).", "r²SCAN optical spectrum in VASP, 4 runs (96 to 104 atoms): 308 to 836 s each on 16 vCPUs (AMD EPYC).", "melt and quench on the learned potential PET-MAD-S 1.6, 2 runs (99 atoms): 3,842 to 4,016 s each on 4 vCPUs (AMD EPYC, Intel Xeon)."]}